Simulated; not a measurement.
{"formula": "YNi4Sn", "space_group": "F-43m", "property": "Mössbauer parameters", "of": {"nucleus": "119Sn"}, "method": {"name": "r²SCAN", "program": "dft", "known_error": "In our tests its isomer shifts missed 27 measured ones by 0.12 mm/s on average, and its splittings were typically a quarter off, and too large for tin(II)."}, "notes": ["The parameters are for atoms at rest. Velocities are for the γ ray of 23.87 keV.", "The isomer shift is against CaSnO₃ or SnO₂, from the density at the nucleus by a straight line that is fitted to the measured shifts of 27 sites. How well it ranks similar crystals hasn't been tested.", "The values leave out spin–orbit coupling."], "caution": "The crystal's structure or ground state is in some doubt; see the notes after the results.", "structure": {"cell": {"a": 6.997}, "sites": [["Y", "4a", 0, 0, 0], ["Ni", "16e", 0.6242, 0.6242, 0.6242], ["Sn", "4c", 0.25, 0.25, 0.25]], "relaxed_in": "r²SCAN", "starting_structure": "a calculated one from the Open Quantum Materials Database"}, "values": {"sites": {"Sn": {"isomer_shift_mm_per_s": 1.69, "quadrupole_splitting_mm_per_s": 0}}}, "ground_state": {"method": "r²SCAN", "program": "dft", "energy_above_hull_meV_per_atom": 49, "magnetic_order": "none"}, "notes_on_the_results": {"notes": ["By Löwdin's projections, Sn's valence shell holds 1.38 s and 3.04 p electrons. These counts move charge from anions to cations, so they compare only between sites with like neighbours, and to about 0.03 electron. In a few test crystals an s electron was worth about +3.6 mm/s of shift, and a p electron −0.4.", "The remaining notes are on the crystal's structure and ground state.", "Another structure of this formula, one built by analogy with a form of YNi₄Si, in space group Cmmm, lies 30 meV per atom below the crystal."]}, "run_times": {"this_property": ["r²SCAN single point with electric field gradients, 2 runs (6 atoms): 12 s (13×13×13 k-mesh) and 21 s (17×17×17 k-mesh) on 4 vCPUs (AMD EPYC).", "r²SCAN single point (6 atoms, 1,024 k-points): 9 s on 4 vCPUs (AMD EPYC).", "Together these used 2.8 vCPU-minutes."]}}